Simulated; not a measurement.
{"formula": "SrAgVO4", "space_group": "P2_1/m", "property": "phonon spectrum", "method": {"name": "harmonic phonons by finite displacements in r²SCAN", "program": "Our DFT code for the forces and phonopy 4.13 for the interpolation, with our own scripts for the force constants and sums", "known_error": "In our tests of r²SCAN, 11 of 136 crystals with a measured structure had an imaginary mode, and in 7 crystals whose lowest mode was at 20i to 73i cm⁻¹, VASP's lay within 9 cm⁻¹ of it."}, "notes": ["The force constants are from frozen waves at 8 distinct wavevectors, on a superlattice that is at least 11 Å across.", "The LO–TO splitting is from Born charges and ε∞ found by perturbation theory in our DFT code with r²SCAN.", "The optical frequencies at Γ are without the shift of the longitudinal modes.", "The zone's boundary is listed only where a wave doubles the cell.", "The dispersion's lines are in the reciprocal axes of the conventional cell, and run from Γ up to the wave that doubles the primitive cell. A point with * is interpolated, which is least sure for the lowest branches, and can make a real mode imaginary. At ζ = 0 the longitudinal modes have their shift for that direction.", "A negative frequency is an imaginary one.", "Wavevectors q are in the reciprocal axes of the conventional cell.", "The remaining notes are on the crystal's structure and ground state.", "r²SCAN puts Cu's and Ag's filled d levels too high, so such a compound's gap is typically 0.8 to 1.5 eV too narrow, and can close."], "caution": "Some of these results are doubtful; see the notes after them.", "values": {"has_imaginary_modes": true, "most_imaginary_frequency_cm-1": -39, "most_imaginary_at": "q = (1/2, 0, 0)", "highest_frequency_cm-1": 921, "optical_frequencies_at_gamma_cm-1": [15, 45, 55, 65, 78, 79, 89, 101, 117, 118, 129, 141, 154, 160, 167, 177, 178, 219, 223, 229, 231, 300, 310, 320, 328, 333, 363, 390, 411, 429, 434, 748, 764, 765, 773, 820, 821, 844, 866], "highest_longitudinal_frequency_at_gamma_cm-1": 921, "frequencies_at_zone_boundary_cm-1": {"q = (1/2, 0, 0)": [-39, -29, 41, 48, 56, 76, 84, 84, 92, 102, 104, 126, 132, 142, 145, 154, 172, 175, 182, 191, 200, 203, 232, 235, 312, 319, 326, 329, 352, 357, 384, 399, 425, 431, 751, 769, 788, 801, 836, 842, 849, 875], "q = (0, 0, 1/2)": [-37, 18, 28, 53, 54, 73, 83, 89, 93, 96, 114, 123, 124, 129, 132, 150, 164, 167, 183, 187, 223, 230, 232, 242, 312, 315, 317, 319, 344, 347, 403, 422, 427, 429, 755, 766, 766, 768, 823, 833, 848, 920], "q = (1/2, 0, 1/2)": [-36, 26, 40, 48, 60, 62, 68, 73, 78, 94, 96, 108, 126, 142, 146, 159, 160, 168, 191, 198, 209, 210, 231, 239, 303, 309, 334, 334, 342, 362, 386, 419, 423, 428, 751, 768, 790, 804, 821, 834, 846, 882], "q = (0, 1/2, 0)": [25, 25, 43, 43, 66, 66, 81, 81, 88, 88, 112, 112, 124, 124, 146, 146, 176, 176, 185, 185, 212, 212, 248, 248, 312, 312, 338, 338, 343, 343, 404, 404, 416, 416, 759, 759, 799, 799, 833, 833, 855, 855], "q = (0, 1/2, 1/2)": [38, 38, 54, 54, 61, 61, 82, 82, 102, 102, 122, 122, 139, 139, 148, 148, 172, 172, 182, 182, 205, 205, 250, 250, 309, 309, 333, 333, 359, 359, 396, 396, 410, 410, 759, 759, 778, 778, 831, 831, 879, 879], "q = (1/2, 1/2, 1/2)": [43, 43, 52, 52, 70, 70, 82, 82, 86, 86, 96, 96, 142, 142, 152, 152, 167, 167, 193, 193, 208, 208, 248, 248, 313, 313, 343, 343, 350, 350, 390, 390, 409, 409, 793, 793, 804, 804, 811, 811, 858, 858], "q = (1/2, 1/2, 0)": [44, 44, 56, 56, 72, 72, 85, 85, 96, 96, 114, 114, 144, 144, 157, 157, 165, 165, 176, 176, 210, 210, 247, 247, 312, 312, 335, 335, 362, 362, 397, 397, 399, 399, 779, 779, 800, 800, 825, 825, 859, 859]}, "dispersion_cm-1": {"(ζ, 0, 0)": {"ζ = 0": [0, 0, 0, 15, 45, 55, 65, 79, 82, 89, 101, 118, 118, 129, 142, 154, 160, 167, 177, 208, 223, 229, 231, 236, 300, 310, 327, 328, 333, 363, 391, 411, 429, 447, 748, 764, 773, 799, 821, 844, 854, 884], "ζ = 1/4*": [-24, -17, 44, 46, 52, 61, 71, 80, 84, 94, 111, 112, 118, 139, 141, 147, 168, 177, 178, 209, 211, 220, 226, 234, 302, 319, 325, 328, 344, 361, 384, 408, 426, 439, 749, 771, 777, 799, 828, 845, 850, 880], "ζ = 1/2": [-39, -29, 41, 48, 56, 76, 84, 84, 92, 102, 104, 126, 132, 142, 145, 154, 172, 175, 182, 191, 200, 203, 232, 235, 312, 319, 326, 329, 352, 357, 384, 399, 425, 431, 751, 769, 788, 801, 836, 842, 849, 875]}, "(0, ζ, 0)": {"ζ = 0": [0, 0, 0, 28, 45, 55, 78, 79, 89, 101, 116, 117, 118, 129, 141, 155, 160, 167, 177, 178, 219, 223, 231, 245, 310, 310, 320, 331, 333, 363, 390, 411, 429, 434, 764, 765, 773, 820, 821, 841, 844, 866], "ζ = 5/24*": [-16, 24, 29, 32, 58, 58, 78, 85, 92, 95, 109, 118, 120, 127, 147, 152, 164, 166, 179, 183, 218, 225, 228, 248, 308, 318, 321, 332, 338, 359, 392, 409, 426, 428, 760, 763, 782, 816, 823, 838, 848, 863], "ζ = 1/4*": [-15, 28, 29, 36, 58, 62, 78, 83, 93, 95, 106, 118, 121, 126, 147, 151, 164, 169, 180, 184, 217, 222, 231, 248, 308, 317, 324, 333, 339, 358, 393, 409, 424, 426, 759, 763, 784, 814, 825, 837, 849, 862], "ζ = 1/2": [25, 25, 43, 43, 66, 66, 81, 81, 88, 88, 112, 112, 124, 124, 146, 146, 176, 176, 185, 185, 212, 212, 248, 248, 312, 312, 338, 338, 343, 343, 404, 404, 416, 416, 759, 759, 799, 799, 833, 833, 855, 855]}, "(0, 0, ζ)": {"ζ = 0": [0, 0, 0, 15, 45, 55, 65, 78, 79, 89, 101, 118, 120, 129, 141, 154, 160, 167, 177, 180, 223, 229, 231, 279, 300, 310, 328, 329, 333, 363, 398, 411, 429, 440, 748, 764, 768, 773, 821, 835, 844, 921], "ζ = 1/4*": [-27, 15, 24, 48, 54, 63, 69, 87, 87, 91, 114, 116, 122, 129, 135, 136, 159, 180, 181, 186, 222, 222, 231, 268, 304, 311, 324, 325, 337, 357, 401, 413, 428, 436, 751, 766, 767, 770, 822, 834, 846, 921], "ζ = 1/2": [-37, 18, 28, 53, 54, 73, 83, 89, 93, 96, 114, 123, 124, 129, 132, 150, 164, 167, 183, 187, 223, 230, 232, 242, 312, 315, 317, 319, 344, 347, 403, 422, 427, 429, 755, 766, 766, 768, 823, 833, 848, 920]}}, "density_of_states": {"bin_width_cm-1": 50, "percent_of_modes": [7, 16, 13, 12, 9, 0, 12, 6, 7, 0, 0, 0, 0, 0, 0, 8, 7, 3, 0], "percent_imaginary": 0.9}, "mean_frequency_cm-1": null, "zero_point_energy_meV_per_atom": null, "vibrational_entropy_J_per_K_mol_atoms": null, "isochoric_heat_capacity_J_per_K_mol_atoms": null}, "structure": {"cell": {"a": 5.577, "b": 5.825, "c": 7.035, "beta": 113.17}, "sites": [["Ag", "2e", 0.0953, 0.25, 0.4869], ["Sr", "2e", 0.2945, 0.25, 0.0609], ["V", "2e", 0.7223, 0.25, 0.6839], ["O", "2e", 0.4956, 0.25, 0.7967], ["O", "2e", 0.6076, 0.25, 0.4219], ["O", "4f", 0.0729, 0.5194, 0.2211]], "relaxed_in": "r²SCAN", "starting_structure": "a calculated one from the Alexandria database"}, "ground_state": {"method": "r²SCAN", "program": "our DFT code", "energy_above_hull_meV_per_atom": 66, "magnetic_order": "none"}, "notes_on_the_results": {"notes": ["There are imaginary modes at 3 of the 8 wavevectors that were calculated. The lowest calculated mode is 39i cm⁻¹ at q = (1/2, 0, 0). It has 56% of its kinetic energy on Sr and 41% on O, and moves the atoms mostly along b. O moves furthest. So the crystal would distort at 0 K, unless zero-point motion prevents it. Heat can make such a structure stable, which harmonic phonons can't show.", "The sums over the modes don't count as values, since they need every mode to be real. With every imaginary mode, which is 0.9% of all, taken as a real one of the same size, the sums over the zone give a mean frequency of 313 cm⁻¹, a zero-point energy of 58.3 meV per atom, and at 298 K an entropy of 27.9 and a heat capacity of 19.9 J/(K·mol of atoms). The lowest gap in the spectrum runs from 279 to 300 cm⁻¹."]}, "run_times": {"this_property": ["Our DFT code, r²SCAN single point, 27 runs (14 atoms, 96 k-points): 13 to 41 s each on 4 vCPUs (AMD EPYC), summing to 13 min.", "Our DFT code, r²SCAN single point, 83 runs (28 atoms, 48 k-points): 12 to 30 s each on 16 vCPUs, summing to 28 min.", "Our DFT code, r²SCAN DFPT permittivity and Born charges with their ground state (14 atoms, 72 k-points, further k-points of its own for the field's response): 14 s on 16 vCPUs (Intel Xeon).", "phonopy, phonon spectrum and thermal properties from given force constants (14 atoms): 9 s on 4 vCPUs (Intel Xeon).", "phonopy, phonon density of states from given force constants (14 atoms): 4 s on 4 vCPUs (Intel Xeon).", "phonopy, phonon dispersion from given force constants (14 atoms): 2 s on 4 vCPUs (Intel Xeon).", "Together these used 8.5 vCPU-hours."]}}